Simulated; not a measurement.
{"formula": "PdCu4Ag", "space_group": "Cmmm", "property": "plasma frequency and Fermi velocity", "method": {"name": "r²SCAN", "program": "The DFT code and BoltzTraP2 26.3.1", "known_error": "In our tests on 28 metals, its plasma frequencies missed the measured ones by 13% in the median and were mostly too high, most of all in the magnets Fe and FeSn, at 1.7 and 2.6 times the measured."}, "notes": ["BoltzTraP2 interpolated the bands from 440 irreducible k-points. The sums over the Fermi surface are at 300 K, without spin–orbit coupling. The plasma frequency is Drude's, unscreened. All electrons are taken to have one mean free path λ, which isn't calculated. Correlations that make electrons heavier are left out."], "caution": "The crystal's structure or ground state is in some doubt; see the notes after the results.", "values": {"plasma_frequency_eV": 6.94, "rms_fermi_velocity_1e5_m_per_s": 9.37, "resistivity_times_mean_free_path_1e-16_ohm_m2": 9.92, "lowest_plasma_frequency_eV": 6.65, "highest_plasma_frequency_eV": 7.15, "resistivity_times_mean_free_path_along_best_axis_1e-16_ohm_m2": 9.3, "resistivity_times_mean_free_path_along_worst_axis_1e-16_ohm_m2": 10.4}, "structure": {"cell": {"a": 3.881, "b": 10.372, "c": 3.878}, "sites": [["Pd", "2a", 0, 0, 0], ["Cu", "4i", 0, 0.3237, 0], ["Cu", "4j", 0, 0.1752, 0.5], ["Ag", "2c", 0.5, 0, 0.5]], "relaxed_in": "r²SCAN", "starting_structure": "a calculated one from the Alexandria database"}, "ground_state": {"method": "r²SCAN", "program": "dft", "energy_above_hull_meV_per_atom": 58, "magnetic_order": "none"}, "notes_on_the_results": {"notes": ["The plasma frequency is 7.15 eV along b, 7.02 along c and 6.65 along a, with a root mean square of 6.94. On their own k-mesh, these sums have 0.27 states per eV and atom at the Fermi level.", "The resistivity times λ is 9.30 × 10⁻¹⁶ Ω m² along b, 10.1 along c and 10.4 along a, with a harmonic mean of 9.92.", "The remaining notes are on the crystal's structure and ground state.", "The crystal's relaxation moved far from the starting structure."]}, "run_times": {"this_property": ["r²SCAN single point with band energies, 2 runs (6 atoms, 576 k-points): 36 s (bands at 161 k-points) and 51 s (bands at 320 k-points) on 4 vCPUs (Intel Xeon).", "r²SCAN single point with band energies (6 atoms, 576 k-points, bands at 440 k-points): 12 s on 16 vCPUs (Intel Xeon).", "BoltzTraP2, band interpolation and Boltzmann transport, 2 runs (6 atoms, 5 bands): 9 s (440 irreducible k-points) and 10 s (161 irreducible k-points) on 4 vCPUs (Intel Xeon).", "Together these used 10 vCPU-minutes."]}}